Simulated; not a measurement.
{"formula": "Na2ZnCl4", "space_group": "Pnma", "property": "surface energy and band edges", "of": {"face": "(1 1 0)", "termination": "2 Cl, with ZnCl at 1.05 Å beneath it as cut"}, "method": {"name": "r²SCAN on a slab, with HSE06 for the band edges that are marked so", "program": "our DFT code", "known_error": "In our tests on ten faces, ionisation energies were on average 0.4 eV off in HSE06 and 0.8 in r²SCAN, and up to 1.1 and 1.7 too low (MgO), and seven faces' affinities 0.3 and 0.4 eV off on average, and up to 0.9 and 1.2; the surface energy is untested."}, "notes": ["The band edges are the crystal's own, and leave out the face's states in the gap.", "The cut isn't flat, but goes round some atoms.", "The cut breaks 11.9 Na–Cl (2.76 to 2.81 Å) bonds per nm², for the two new faces together.", "The slab is bare and stoichiometric. A learned potential (PET-OMat) chose its cut and starting positions, from which r²SCAN relaxed it, with its middle held. A reconstruction may have been missed.", "The remaining notes are on the crystal's structure and ground state.", "The gap of a halide in r²SCAN is typically 25 to 35% too narrow, by our tests."], "caution": "Some of these results are doubtful; see the notes after them.", "structure": {"cell": {"a": 13.672, "b": 8.025, "c": 6.385}, "sites": [["Na", "4a", 0, 0, 0], ["Na", "4c", 0.23, 0.25, 0.4912], ["Zn", "4c", 0.4085, 0.25, 0.9116], ["Cl", "4c", 0.0623, 0.25, 0.7322], ["Cl", "4c", 0.4085, 0.25, 0.2626], ["Cl", "8d", 0.1656, 0.5255, 0.2595]], "relaxed_in": "r²SCAN", "starting_structure": "a calculated one from the Materials Project", "slab": {"atoms": 84, "thickness_A": 20.8, "surface_cell": {"a": 6.39, "b": 15.85, "gamma": 90.0}}}, "values": {"surface_energy_J_per_m2": 0.3, "ionisation_energy_eV": 8.34, "electron_affinity_eV": 3.0, "ionisation_energy_hse06_eV": 8.97, "electron_affinity_hse06_eV": 2.83, "gap_at_face_eV": 4.57, "filled_surface_states_above_valence_top_eV": 0.78, "tensile_surface_stress_averaged_over_directions_N_per_m": -0.1, "outer_atoms_move_out_from_slab_middle_A": {"Cl": {"least": -0.44, "greatest": 0.11}}}, "ground_state": {"method": "r²SCAN", "program": "our DFT code", "energy_above_hull_meV_per_atom": 0, "magnetic_order": "none"}, "notes_on_the_results": {"notes": ["Relaxing moves Na atoms by up to 3.0 Å, so the values are of a face that has rearranged, and may no longer end as it was cut.", "The remaining notes are on the crystal's structure and ground state.", "Only estimates put some other structures of this formula higher, so one may still be lower. They rest partly on a stored DFT result in ABINIT's r²SCAN, shifted by a fit to the scale of our DFT code's r²SCAN, and partly on structures that a learned potential relaxed, and DFT didn't."]}, "run_times": {"this_property": ["The learned potential PET-OMat, first guess at the structure, which DFT may not use (28 atoms): 9 s on 4 vCPUs (Intel Xeon).", "The learned potential PET-OMat, screening and relaxations of candidate slabs, 3 runs (at most 128 atoms): from 2.0 min (1 face) to 9.0 min (13 faces) on 16 vCPUs, summing to 14 min.", "Our DFT code, r²SCAN relaxation in a fixed cell, 8 runs (cell with vacuum): from 18 s (28 atoms, 6 k-points, 6 steps) to 3.2 min (168 atoms, 4 k-points, 5 steps) on 16 vCPUs, summing to 10 min.", "Our DFT code, r²SCAN single point, 7 runs: from 25 s (28 atoms, 24 k-points) to 48 s (28 atoms, 12 k-points, cell with vacuum) on 4 vCPUs (AMD EPYC), summing to 3.8 min.", "Our DFT code, r²SCAN single point, 10 runs: from 13 s (56 atoms, 12 k-points) to 2.0 min (168 atoms, 4 k-points, cell with vacuum) on 16 vCPUs (AMD EPYC), summing to 8.5 min.", "Our DFT code, r²SCAN single point with band energies, 4 runs (cell with vacuum): from 46 s (56 atoms, 12 k-points, bands at 16 k-points) to 6.3 min (168 atoms, 4 k-points, bands at 12 k-points) on 16 vCPUs (AMD EPYC), summing to 12 min.", "Our DFT code, r²SCAN single point with band energies, 2 runs (28 atoms, bands at 1 k-point): 15 s (8 k-points) and 18 s (18 k-points) on 4 vCPUs (AMD EPYC).", "Our DFT code, HSE06 single point, 5 runs: from 20 s (28 atoms, 8 k-points) to 2.1 min (112 atoms, 1 k-point, cell with vacuum) on 16 vCPUs (AMD EPYC), summing to 4.7 min.", "Together these used 14 vCPU-hours.", "These runs were for 4 cuts of its faces together."]}}